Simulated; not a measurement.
{"formula": "Na3ReO5", "space_group": "P3_121", "property": "refractive index and optical absorption", "method": {"name": "r²SCAN by independent particles, moved to HSE06's gap, without excitons, local fields, phonons or spin–orbit coupling", "program": "dft", "known_error": "In our tests on 54 crystals with direct gaps over 1.2 eV, it missed the refractive index measured below the gap by 3% on average, while Abbe numbers were about a quarter too high, and absorption near the edge was often only half the measured."}, "notes": ["If p, d or f levels of Re form a band edge, spin–orbit coupling mixes them, which can brighten a weak or forbidden transition, though not one that parity forbids.", "The onsets share the error of HSE06's gap. In our tests on 35 oxides of early transition metals to which it gave over 4 eV, HSE06's gap was always wider than the measured one, mostly an edge of absorption, by 1.0 eV on average.", "The remaining notes are on the crystal's structure and ground state.", "A measured crystal that otherwise matches it is reported with a distortion to a lower symmetry, which the calculated one lacks.", "The gap in r²SCAN is typically 20 to 30% too narrow, by our tests."], "structure": {"cell": {"a": 5.492, "c": 13.563}, "sites": [["Na", "3a", 0.2772, 0, "1/3"], ["Na", "6c", 0.0755, 0.3771, 0.9175], ["Re", "3b", 0.3773, 0, "5/6"], ["O", "3b", 0.7003, 0, "5/6"], ["O", "6c", 0.1605, 0.8372, 0.9405], ["O", "6c", 0.1675, 0.6609, 0.7705]], "relaxed_in": "r²SCAN", "starting_structure": "a measured one from the Crystallography Open Database"}, "values": {"refractive_index_at_long_wavelengths": 1.91, "electronic_permittivity": 3.64, "refractive_index_at_589_nm": 1.97, "birefringence_at_long_wavelengths": 0.005, "birefringence_at_589_nm": 0.006, "abbe_number": 20, "onset_of_direct_absorption_at_1_per_μm_eV": 4.05, "onset_above_band_gap_eV": 0.04, "onset_of_direct_absorption_at_10_per_μm_eV": 4.65, "direct_absorption_at_589_nm_per_μm": 0, "efficiency_of_an_ideal_solar_cell_0.5_μm_thick_by_direct_absorption_percent": 0.0}, "ground_state": {"method": "r²SCAN", "program": "dft", "energy_above_hull_meV_per_atom": 0, "magnetic_order": "none"}, "notes_on_the_results": {"notes": ["Every transition is moved up by 1.10 eV, which makes the least direct gap 4.03 eV, as in HSE06. The band gap in HSE06 is 4.01 eV, and without phonons nothing is absorbed between the two.", "The transition across r²SCAN's least direct gap, at L, is forbidden or nearly so: its Kane energy 2|p|²/m is under 0.01 eV. The first transition at that point whose mean Kane energy is 1 eV or more lies 0.85 eV higher.", "The polarisations' onsets lie close together: their spread, from where one reaches 1 per μm to where all do, is 0.01 eV.", "Up to 11 eV, the mean ε₂, smoothed, has 5 peaks, of which the lowest in energy and the most prominent are 6.3 at 5.3 eV, 3.5 at 6.7 eV, 3.8 at 7.8 eV and 3.9 at 9.6 eV.", "The remaining notes are on the crystal's structure and ground state.", "The crystal's relaxation began in space group P3_1 with 27 atoms in the primitive cell, and ended within 0.03 Å of the higher symmetry of space group P3_121."]}, "run_times": {"this_property": ["HSE06 single point with band energies (27 atoms, 36 k-points, bands at 3 k-points): 96 s on 16 vCPUs (AMD EPYC).", "r²SCAN single point with independent-particle optics, 2 runs (27 atoms, 50 k-points): 37 s (1 k-point for the optics, 57 empty bands) and 36 min (93 empty bands) on 4 vCPUs (AMD EPYC).", "Together these used 2.8 vCPU-hours."]}}